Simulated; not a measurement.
{"material": "amorphous Ba₂Ga₂O₅ on 4H-SiC", "family": "amorphous insulators on GaN and silicon carbide", "design": {"channel": "4H-SiC", "host": "Ba", "guest": "Ga", "share": 0.5, "nitrogen": 0}, "what": "one periodic stack of amorphous Ba₂Ga₂O₅ and 4H-SiC(0001), with two interfaces", "formula": "Ba22Ga22C120H24O67Si120", "method": "Quenched from the melt with the learned potential PET-MAD, and partly relaxed in r²SCAN with the channel's inner planes held. The barriers use this stack's line-up, HSE06 edges for the channel, and dielectric-dependent PBE0 edges for the vibrating glass. The channel is two mirrored halves, whose backs are capped with hydrogen and face each other across a gap.", "check_against_measurements": {"summary": "Barriers for holes were compared with 18 photoemission values from three groups, mostly of simple oxides on GaN. A change of insulator within one group's values was 0.63 eV off, against 1.03 eV for predicting no change, but among the metal oxides alone it was hardly better than predicting no change. Barriers for electrons failed the same check (1.6 eV off, no better than no change), and oxynitrides, the interface's own dipole and the other properties are unchecked.", "properties": {"barrier for holes": {"bar": "missed, with an error in a change of 0.63 eV, where 0.5 was allowed and predicting no change gives 1.03", "least_change_taken_as_resolved": "0.65 eV"}}, "failed": {"barrier for electrons": "an error in a change of 1.63 eV, against a bar of 0.50 and 1.60 for predicting no change"}}, "known_limit": "Against 12 measured cases on GaN and SiC, ten of this method's conduction edges were within about 0.8 eV, as often high as low. MgO's was about 3 eV too low, and that of an oxide of Al and Ti 1.5 eV too high. So a change in the barrier for electrons between insulators was no better than predicting none.", "caveats": ["By our own rule, a cell is partly crystallised if its cations' strongest Bragg peak is over half a perfect crystal's. Glassy ones have 0.15 to 0.4 of it, and some lie between.", "The hybrid's gaps of these glasses can miss those of real films by about 2 eV either way. Silica's is 9.9 eV against a measured 8.9 (Afanas'ev and Stesmans, 2000), and MgO's barriers on GaN are 2.3 eV for holes and 0.1 for electrons, against a measured 1.2 and 2.8 (Supardan and colleagues, 2019)."], "quench_ps": 13.8, "partly_crystallised": false, "strongest_bragg_peak_of_the_cations": 0.144, "barriers_ev": {"electrons": 0.345, "holes": 1.637}, "r2scan_gap_at_one_k_point_ev": 0.027, "largest_force_left_ev_angstrom": 0.246, "structure_from_learned_potential": {"lattice_angstrom": [[9.228, 5.328, 0.0], [-9.228, 5.328, 0.0], [0.0, 0.0, 49.024]], "sites_fractional": [["Si", 0.0018, 0.5048, 0.558], ["Si", 0.1644, 0.8332, 0.5611], ["Si", 0.0061, 0.0082, 0.5587], ["Si", 0.1685, 0.3427, 0.5597], ["Si", 0.336, 0.67, 0.5588], ["Si", 0.3347, 0.1673, 0.5608], ["Si", 0.4963, 0.4971, 0.5589], ["Si", 0.6687, 0.8358, 0.5591], ["Si", 0.5047, 0.0033, 0.5606], ["Si", 0.6646, 0.3355, 0.5582], ["Si", 0.8337, 0.6717, 0.5595], ["Si", 0.8339, 0.1695, 0.5583], ["C", 0.1679, 0.6689, 0.546], ["C", 0.3339, 0.9995, 0.547], ["C", 0.1701, 0.1745, 0.5467], ["C", 0.3333, 0.5033, 0.5453], ["C", 0.5028, 0.8357, 0.5464], ["C", 0.4991, 0.3326, 0.5455], ["C", 0.6661, 0.6677, 0.5461], ["C", 0.8353, 0.0032, 0.546], ["C", 0.6681, 0.1697, 0.5455], ["C", 0.8348, 0.505, 0.5462], ["C", 0.0007, 0.8376, 0.5461], ["C", 0.0003, 0.337, 0.5456], ["Si", 0.167, 0.6672, 0.5079], ["Si", 0.3334, 0.9998, 0.5087], ["Si", 0.1677, 0.1683, 0.5083], ["Si", 0.3331, 0.5003, 0.5077], ["Si", 0.5003, 0.8336, 0.5081], ["Si", 0.4993, 0.3325, 0.5078], ["Si", 0.6665, 0.6668, 0.508], ["Si", 0.8335, 0.0003, 0.5078], ["Si", 0.6663, 0.1668, 0.5078], ["Si", 0.8337, 0.5012, 0.5078], ["Si", 0.0003, 0.8341, 0.5081], ["Si", 0.0002, 0.334, 0.5076], ["C", 0.1667, 0.5, 0.4949], ["C", 0.3333, 0.8333, 0.4949], ["C", 0.1667, 1.0, 0.4949], ["C", 0.3333, 0.3333, 0.4949], ["C", 0.5, 0.6667, 0.4949], ["C", 0.5, 0.1667, 0.4949], ["C", 0.6667, 0.5, 0.4949], ["C", 0.8333, 0.8333, 0.4949], ["C", 0.6667, 1.0, 0.4949], ["C", 0.8333, 0.3333, 0.4949], ["C", 0.0, 0.6667, 0.4949], ["C", 0.0, 0.1667, 0.4949], ["Si", 0.1667, 0.5, 0.4563], ["Si", 0.3333, 0.8333, 0.4563], ["Si", 0.1667, 1.0, 0.4563], ["Si", 0.3333, 0.3333, 0.4563], ["Si", 0.5, 0.6667, 0.4563], ["Si", 0.5, 0.1667, 0.4563], ["Si", 0.6667, 0.5, 0.4563], ["Si", 0.8333, 0.8333, 0.4563], ["Si", 0.6667, 1.0, 0.4563], ["Si", 0.8333, 0.3333, 0.4563], ["Si", 0.0, 0.6667, 0.4563], ["Si", 0.0, 0.1667, 0.4563], ["C", 0.1667, 0.6667, 0.4434], ["C", 0.3333, 0.0, 0.4434], ["C", 0.1667, 0.1667, 0.4434], ["C", 0.3333, 0.5, 0.4434], ["C", 0.5, 0.8333, 0.4434], ["C", 0.5, 0.3333, 0.4434], ["C", 0.6667, 0.6667, 0.4434], ["C", 0.8333, 0.0, 0.4434], ["C", 0.6667, 0.1667, 0.4434], ["C", 0.8333, 0.5, 0.4434], ["C", 0.0, 0.8333, 0.4434], ["C", 0.0, 0.3333, 0.4434], ["Si", 0.1667, 0.6667, 0.4049], ["Si", 0.3333, 0.0, 0.4049], ["Si", 0.1667, 0.1667, 0.4049], ["Si", 0.3333, 0.5, 0.4049], ["Si", 0.5, 0.8333, 0.4049], ["Si", 0.5, 0.3333, 0.4049], ["Si", 0.6667, 0.6667, 0.4049], ["Si", 0.8333, 0.0, 0.4049], ["Si", 0.6667, 0.1667, 0.4049], ["Si", 0.8333, 0.5, 0.4049], ["Si", 0.0, 0.8333, 0.4049], ["Si", 0.0, 0.3333, 0.4049], ["C", 1.0, 0.5, 0.3922], ["C", 0.1667, 0.8333, 0.3922], ["C", 0.0, 0.0, 0.3922], ["C", 0.1667, 0.3333, 0.3922], ["C", 0.3333, 0.6667, 0.3922], ["C", 0.3333, 0.1667, 0.3922], ["C", 0.5, 0.5, 0.3922], ["C", 0.6667, 0.8333, 0.3922], ["C", 0.5, 1.0, 0.3922], ["C", 0.6667, 0.3333, 0.3922], ["C", 0.8333, 0.6667, 0.3922], ["C", 0.8333, 0.1667, 0.3922], ["Si", 1.0, 0.5, 0.3536], ["Si", 0.1667, 0.8333, 0.3536], ["Si", 0.0, 0.0, 0.3536], ["Si", 0.1667, 0.3333, 0.3536], ["Si", 0.3333, 0.6667, 0.3536], ["Si", 0.3333, 0.1667, 0.3536], ["Si", 0.5, 0.5, 0.3536], ["Si", 0.6667, 0.8333, 0.3536], ["Si", 0.5, 1.0, 0.3536], ["Si", 0.6667, 0.3333, 0.3536], ["Si", 0.8333, 0.6667, 0.3536], ["Si", 0.8333, 0.1667, 0.3536], ["C", 0.1667, 0.6667, 0.3407], ["C", 0.3333, 0.0, 0.3407], ["C", 0.1667, 0.1667, 0.3407], ["C", 0.3333, 0.5, 0.3407], ["C", 0.5, 0.8333, 0.3407], ["C", 0.5, 0.3333, 0.3407], ["C", 0.6667, 0.6667, 0.3407], ["C", 0.8333, 0.0, 0.3407], ["C", 0.6667, 0.1667, 0.3407], ["C", 0.8333, 0.5, 0.3407], ["C", 0.0, 0.8333, 0.3407], ["C", 0.0, 0.3333, 0.3407], ["H", 0.1667, 0.6667, 0.3189], ["H", 0.3333, 0.0, 0.3189], ["H", 0.1667, 0.1667, 0.3189], ["H", 0.3333, 0.5, 0.3189], ["H", 0.5, 0.8333, 0.3189], ["H", 0.5, 0.3333, 0.3189], ["H", 0.6667, 0.6667, 0.3189], ["H", 0.8333, 0.0, 0.3189], ["H", 0.6667, 0.1667, 0.3189], ["H", 0.8333, 0.5, 0.3189], ["H", 0.0, 0.8333, 0.3189], ["H", 0.0, 0.3333, 0.3189], ["Si", 0.0018, 0.5061, 0.998], ["Si", 0.1651, 0.8379, 0.9963], ["Si", 0.9975, 0.0037, 0.9977], ["Si", 0.1668, 0.332, 0.9966], ["Si", 0.3342, 0.6747, 0.9979], ["Si", 0.3389, 0.17, 0.9986], ["Si", 0.4979, 0.501, 0.0], ["Si", 0.6616, 0.8301, 0.9992], ["Si", 0.5133, 0.006, 0.9992], ["Si", 0.6727, 0.3402, 0.0008], ["Si", 0.8304, 0.6711, 0.9983], ["Si", 0.8334, 0.167, 0.0114], ["C", 0.1661, 0.6713, 0.0115], ["C", 0.338, 0.0019, 0.0107], ["C", 0.1686, 0.168, 0.0113], ["C", 0.3301, 0.5014, 0.0113], ["C", 0.5012, 0.836, 0.013], ["C", 0.5024, 0.3358, 0.0128], ["C", 0.6646, 0.6667, 0.0131], ["C", 0.8303, 0.9979, 0.0133], ["C", 0.6695, 0.1735, 0.015], ["C", 0.8369, 0.5066, 0.0124], ["C", 0.9989, 0.8373, 0.0112], ["C", 0.0021, 0.3359, 0.0122], ["Si", 0.1665, 0.6684, 0.0502], ["Si", 0.3332, 0.9993, 0.0501], ["Si", 0.1678, 0.1669, 0.0502], ["Si", 0.3327, 0.5002, 0.0503], ["Si", 0.4992, 0.8328, 0.051], ["Si", 0.5001, 0.3339, 0.0512], ["Si", 0.666, 0.6662, 0.0511], ["Si", 0.8327, 0.9976, 0.0522], ["Si", 0.6654, 0.1676, 0.053], ["Si", 0.8345, 0.5025, 0.0508], ["Si", 0.0006, 0.8341, 0.0501], ["Si", 0.0025, 0.3358, 0.0518], ["C", 0.1667, 0.5, 0.0641], ["C", 0.3333, 0.8333, 0.0641], ["C", 0.1667, 1.0, 0.0641], ["C", 0.3333, 0.3333, 0.0641], ["C", 0.5, 0.6667, 0.0641], ["C", 0.5, 0.1667, 0.0641], ["C", 0.6667, 0.5, 0.0641], ["C", 0.8333, 0.8333, 0.0641], ["C", 0.6667, 1.0, 0.0641], ["C", 0.8333, 0.3333, 0.0641], ["C", 0.0, 0.6667, 0.0641], ["C", 0.0, 0.1667, 0.0641], ["Si", 0.1667, 0.5, 0.1027], ["Si", 0.3333, 0.8333, 0.1027], ["Si", 0.1667, 1.0, 0.1027], ["Si", 0.3333, 0.3333, 0.1027], ["Si", 0.5, 0.6667, 0.1027], ["Si", 0.5, 0.1667, 0.1027], ["Si", 0.6667, 0.5, 0.1027], ["Si", 0.8333, 0.8333, 0.1027], ["Si", 0.6667, 1.0, 0.1027], ["Si", 0.8333, 0.3333, 0.1027], ["Si", 0.0, 0.6667, 0.1027], ["Si", 0.0, 0.1667, 0.1027], ["C", 0.1667, 0.6667, 0.1156], ["C", 0.3333, 0.0, 0.1156], ["C", 0.1667, 0.1667, 0.1156], ["C", 0.3333, 0.5, 0.1156], ["C", 0.5, 0.8333, 0.1156], ["C", 0.5, 0.3333, 0.1156], ["C", 0.6667, 0.6667, 0.1156], ["C", 0.8333, 0.0, 0.1156], ["C", 0.6667, 0.1667, 0.1156], ["C", 0.8333, 0.5, 0.1156], ["C", 0.0, 0.8333, 0.1156], ["C", 0.0, 0.3333, 0.1156], ["Si", 0.1667, 0.6667, 0.1541], ["Si", 0.3333, 0.0, 0.1541], ["Si", 0.1667, 0.1667, 0.1541], ["Si", 0.3333, 0.5, 0.1541], ["Si", 0.5, 0.8333, 0.1541], ["Si", 0.5, 0.3333, 0.1541], ["Si", 0.6667, 0.6667, 0.1541], ["Si", 0.8333, 0.0, 0.1541], ["Si", 0.6667, 0.1667, 0.1541], ["Si", 0.8333, 0.5, 0.1541], ["Si", 0.0, 0.8333, 0.1541], ["Si", 0.0, 0.3333, 0.1541], ["C", 1.0, 0.5, 0.1668], ["C", 0.1667, 0.8333, 0.1668], ["C", 0.0, 0.0, 0.1668], ["C", 0.1667, 0.3333, 0.1668], ["C", 0.3333, 0.6667, 0.1668], ["C", 0.3333, 0.1667, 0.1668], ["C", 0.5, 0.5, 0.1668], ["C", 0.6667, 0.8333, 0.1668], ["C", 0.5, 1.0, 0.1668], ["C", 0.6667, 0.3333, 0.1668], ["C", 0.8333, 0.6667, 0.1668], ["C", 0.8333, 0.1667, 0.1668], ["Si", 1.0, 0.5, 0.2054], ["Si", 0.1667, 0.8333, 0.2054], ["Si", 0.0, 0.0, 0.2054], ["Si", 0.1667, 0.3333, 0.2054], ["Si", 0.3333, 0.6667, 0.2054], ["Si", 0.3333, 0.1667, 0.2054], ["Si", 0.5, 0.5, 0.2054], ["Si", 0.6667, 0.8333, 0.2054], ["Si", 0.5, 1.0, 0.2054], ["Si", 0.6667, 0.3333, 0.2054], ["Si", 0.8333, 0.6667, 0.2054], ["Si", 0.8333, 0.1667, 0.2054], ["C", 0.1667, 0.6667, 0.2183], ["C", 0.3333, 0.0, 0.2183], ["C", 0.1667, 0.1667, 0.2183], ["C", 0.3333, 0.5, 0.2183], ["C", 0.5, 0.8333, 0.2183], ["C", 0.5, 0.3333, 0.2183], ["C", 0.6667, 0.6667, 0.2183], ["C", 0.8333, 0.0, 0.2183], ["C", 0.6667, 0.1667, 0.2183], ["C", 0.8333, 0.5, 0.2183], ["C", 0.0, 0.8333, 0.2183], ["C", 0.0, 0.3333, 0.2183], ["H", 0.1667, 0.6667, 0.2401], ["H", 0.3333, 0.0, 0.2401], ["H", 0.1667, 0.1667, 0.2401], ["H", 0.3333, 0.5, 0.2401], ["H", 0.5, 0.8333, 0.2401], ["H", 0.5, 0.3333, 0.2401], ["H", 0.6667, 0.6667, 0.2401], ["H", 0.8333, 0.0, 0.2401], ["H", 0.6667, 0.1667, 0.2401], ["H", 0.8333, 0.5, 0.2401], ["H", 0.0, 0.8333, 0.2401], ["H", 0.0, 0.3333, 0.2401], ["O", 0.6072, 0.9045, 0.7997], ["Ga", 0.9402, 0.9801, 0.6739], ["O", 0.2109, 0.5577, 0.6923], ["O", 0.091, 0.809, 0.8041], ["Ga", 0.6445, 0.3214, 0.6629], ["O", 0.2181, 0.2202, 0.8336], ["O", 0.6804, 0.3335, 0.9676], ["O", 0.816, 0.3424, 0.642], ["O", 0.5811, 0.4475, 0.6547], ["O", 0.8997, 0.357, 0.9017], ["O", 0.6347, 0.4928, 0.9245], ["Ba", 0.0296, 0.8191, 0.7502], ["O", 0.6824, 0.2036, 0.7374], ["O", 0.8943, 0.7918, 0.8904], ["Ga", 0.1876, 0.279, 0.8683], ["Ba", 0.1846, 0.4427, 0.8122], ["O", 0.8327, 0.685, 0.5929], ["O", 0.2617, 0.3725, 0.7249], ["O", 0.4795, 0.4819, 0.5908], ["Ba", 0.5304, 0.6277, 0.6289], ["O", 0.2565, 0.9251, 0.7184], ["O", 0.8135, 0.6687, 0.9651], ["O", 0.9394, 0.5332, 0.736], ["Ba", 0.141, 0.0785, 0.929], ["O", 0.4979, 0.7001, 0.726], ["O", 0.3276, 0.1599, 0.5931], ["Ba", 0.7015, 0.0273, 0.6366], ["Ba", 0.7622, 0.0765, 0.8797], ["Ga", 0.3486, 0.2331, 0.8062], ["O", 0.7969, 0.6385, 0.8183], ["Ga", 0.3036, 0.565, 0.7244], ["O", 0.1621, 0.4464, 0.8646], ["Ba", 0.9815, 0.9175, 0.8448], ["Ga", 0.5489, 0.7823, 0.8296], ["O", 0.9723, 0.1484, 0.6543], ["Ba", 0.859, 0.2339, 0.9487], ["Ga", 0.7007, 0.7143, 0.8864], ["O", 0.0575, 0.0679, 0.7485], ["Ga", 0.7498, 0.3955, 0.7276], ["Ba", 0.5396, 0.5821, 0.7696], ["O", 0.3399, 0.6936, 0.9654], ["Ga", 0.9599, 0.4033, 0.8668], ["O", 0.9952, 0.4906, 0.9653], ["Ba", 0.2881, 0.5231, 0.9276], ["Ga", 0.6148, 0.5261, 0.8328], ["O", 0.3583, 0.1849, 0.965], ["Ga", 0.2263, 0.6611, 0.8648], ["O", 0.5249, 0.0062, 0.5927], ["O", 0.2328, 0.7132, 0.8989], ["O", 0.6859, 0.8428, 0.5926], ["Ba", 0.3389, 0.9754, 0.6267], ["O", 0.1623, 0.3638, 0.5927], ["O", 0.0077, 0.0153, 0.5921], ["O", 0.4481, 0.7911, 0.6559], ["Ga", 0.6501, 0.664, 0.9472], ["Ba", 0.9595, 0.314, 0.6895], ["Ba", 0.3406, 0.8584, 0.7895], ["O", 0.019, 0.1279, 0.8804], ["O", 0.5418, 0.1268, 0.6655], ["Ba", 0.6711, 0.6383, 0.696], ["O", 0.6185, 0.5227, 0.87], ["O", 0.9766, 0.0146, 0.9657], ["O", 0.1487, 0.3233, 0.9638], ["Ga", 0.5319, 0.3251, 0.9477], ["O", 0.8222, 0.8328, 0.6437], ["O", 0.8384, 0.1805, 0.5916], ["Ba", 0.3817, 0.9158, 0.9339], ["O", 0.2319, 0.5998, 0.7578], ["Ga", 0.2548, 0.6568, 0.66], ["O", 0.1646, 0.768, 0.6626], ["Ba", 0.6992, 0.245, 0.8001], ["O", 0.4929, 0.5921, 0.8204], ["O", 0.488, 0.2137, 0.9139], ["O", 0.5922, 0.7179, 0.9146], ["Ga", 0.1408, 0.8844, 0.6883], ["Ba", 0.3886, 0.1975, 0.7339], ["Ga", 0.8233, 0.3309, 0.6059], ["O", 0.7956, 0.9813, 0.697], ["O", 0.6622, 0.8204, 0.9666], ["Ba", 0.796, 0.0307, 0.7488], ["O", 0.9443, 0.8109, 0.6956], ["Ba", 0.503, 0.9349, 0.7016], ["O", 0.1461, 0.8133, 0.5931], ["Ga", 0.5157, 0.3792, 0.8959], ["O", 0.5405, 0.3503, 0.8163], ["O", 0.1592, 0.8468, 0.9632], ["Ga", 0.8577, 0.8587, 0.6074], ["Ga", 0.1758, 0.5284, 0.6115], ["O", 0.3258, 0.337, 0.8945], ["O", 0.6873, 0.8292, 0.8566], ["O", 0.0325, 0.592, 0.8506], ["Ga", 0.0316, 0.4858, 0.7607], ["O", 0.1435, 0.0284, 0.667], ["O", 0.7764, 0.4254, 0.6903], ["Ga", 0.9661, 0.6302, 0.8171], ["O", 0.6759, 0.3441, 0.591], ["O", 0.6275, 0.4626, 0.7376], ["Ba", 0.9472, 0.6235, 0.9249], ["O", 0.5669, 0.0343, 0.968], ["Ga", 0.1496, 0.2614, 0.7538], ["Ba", 0.2206, 0.2338, 0.6317], ["O", 0.4994, 0.4943, 0.9662], ["O", 0.9599, 0.4867, 0.795], ["O", 0.3776, 0.1077, 0.7852], ["O", 0.9992, 0.2971, 0.7612], ["O", 0.8467, 0.262, 0.8427], ["O", 0.3318, 0.6676, 0.592], ["Ba", 0.9162, 0.6305, 0.6412], ["O", 0.3564, 0.7462, 0.837], ["O", 0.9983, 0.4979, 0.5926], ["O", 0.3001, 0.3319, 0.7796]]}, "structure_after_r2scan": {"lattice_angstrom": [[9.228, 5.328, 0.0], [-9.228, 5.328, 0.0], [0.0, 0.0, 49.024]], "sites_fractional": [["Si", 0.0002, 0.5012, 0.5585], ["Si", 0.1624, 0.8301, 0.5611], ["Si", 0.004, 0.0045, 0.559], ["Si", 0.1672, 0.3387, 0.5594], ["Si", 0.3349, 0.6682, 0.5594], ["Si", 0.3339, 0.1651, 0.5613], ["Si", 0.4956, 0.4956, 0.559], ["Si", 0.6666, 0.8328, 0.5593], ["Si", 0.5033, 0.0021, 0.5609], ["Si", 0.6652, 0.3344, 0.559], ["Si", 0.8318, 0.6677, 0.5592], ["Si", 0.8329, 0.1663, 0.5585], ["C", 0.166, 0.6652, 0.5463], ["C", 0.3313, 0.9956, 0.5472], ["C", 0.1682, 0.1702, 0.5469], ["C", 0.3314, 0.5007, 0.5454], ["C", 0.5005, 0.8331, 0.5466], ["C", 0.4978, 0.3289, 0.546], ["C", 0.6635, 0.6643, 0.5461], ["C", 0.8331, 0.9995, 0.5462], ["C", 0.6661, 0.1669, 0.5459], ["C", 0.8335, 0.5017, 0.5464], ["C", 0.9981, 0.8341, 0.5462], ["C", 0.9985, 0.3334, 0.5458], ["Si", 0.1669, 0.667, 0.5079], ["Si", 0.3334, 0.9998, 0.5086], ["Si", 0.1677, 0.1679, 0.5082], ["Si", 0.3333, 0.5005, 0.5076], ["Si", 0.5004, 0.8337, 0.5081], ["Si", 0.4996, 0.3325, 0.5079], ["Si", 0.6663, 0.6666, 0.5079], ["Si", 0.8335, 0.0001, 0.5078], ["Si", 0.6664, 0.1669, 0.5079], ["Si", 0.8338, 0.5008, 0.5079], ["Si", 0.0004, 0.8339, 0.508], ["Si", 0.0002, 0.3338, 0.5076], ["C", 0.1667, 0.5, 0.4949], ["C", 0.3333, 0.8333, 0.4949], ["C", 0.1667, 1.0, 0.4949], ["C", 0.3333, 0.3333, 0.4949], ["C", 0.5, 0.6667, 0.4949], ["C", 0.5, 0.1667, 0.4949], ["C", 0.6667, 0.5, 0.4949], ["C", 0.8333, 0.8333, 0.4949], ["C", 0.6667, 1.0, 0.4949], ["C", 0.8333, 0.3333, 0.4949], ["C", 0.0, 0.6667, 0.4949], ["C", 0.0, 0.1667, 0.4949], ["Si", 0.1667, 0.5, 0.4563], ["Si", 0.3333, 0.8333, 0.4563], ["Si", 0.1667, 1.0, 0.4563], ["Si", 0.3333, 0.3333, 0.4563], ["Si", 0.5, 0.6667, 0.4563], ["Si", 0.5, 0.1667, 0.4563], ["Si", 0.6667, 0.5, 0.4563], ["Si", 0.8333, 0.8333, 0.4563], ["Si", 0.6667, 1.0, 0.4563], ["Si", 0.8333, 0.3333, 0.4563], ["Si", 0.0, 0.6667, 0.4563], ["Si", 0.0, 0.1667, 0.4563], ["C", 0.1667, 0.6667, 0.4434], ["C", 0.3333, 0.0, 0.4434], ["C", 0.1667, 0.1667, 0.4434], ["C", 0.3333, 0.5, 0.4434], ["C", 0.5, 0.8333, 0.4434], ["C", 0.5, 0.3333, 0.4434], ["C", 0.6667, 0.6667, 0.4434], ["C", 0.8333, 0.0, 0.4434], ["C", 0.6667, 0.1667, 0.4434], ["C", 0.8333, 0.5, 0.4434], ["C", 0.0, 0.8333, 0.4434], ["C", 0.0, 0.3333, 0.4434], ["Si", 0.1667, 0.6667, 0.4049], ["Si", 0.3333, 0.0, 0.4049], ["Si", 0.1667, 0.1667, 0.4049], ["Si", 0.3333, 0.5, 0.4049], ["Si", 0.5, 0.8333, 0.4049], ["Si", 0.5, 0.3333, 0.4049], ["Si", 0.6667, 0.6667, 0.4049], ["Si", 0.8333, 0.0, 0.4049], ["Si", 0.6667, 0.1667, 0.4049], ["Si", 0.8333, 0.5, 0.4049], ["Si", 0.0, 0.8333, 0.4049], ["Si", 0.0, 0.3333, 0.4049], ["C", 1.0, 0.5, 0.3922], ["C", 0.1667, 0.8333, 0.3922], ["C", 0.0, 0.0, 0.3922], ["C", 0.1667, 0.3333, 0.3922], ["C", 0.3333, 0.6667, 0.3922], ["C", 0.3333, 0.1667, 0.3922], ["C", 0.5, 0.5, 0.3922], ["C", 0.6667, 0.8333, 0.3922], ["C", 0.5, 1.0, 0.3922], ["C", 0.6667, 0.3333, 0.3922], ["C", 0.8333, 0.6667, 0.3922], ["C", 0.8333, 0.1667, 0.3922], ["Si", 1.0, 0.5, 0.3536], ["Si", 0.1667, 0.8333, 0.3536], ["Si", 0.0, 0.0, 0.3536], ["Si", 0.1667, 0.3333, 0.3536], ["Si", 0.3333, 0.6667, 0.3536], ["Si", 0.3333, 0.1667, 0.3536], ["Si", 0.5, 0.5, 0.3536], ["Si", 0.6667, 0.8333, 0.3536], ["Si", 0.5, 1.0, 0.3536], ["Si", 0.6667, 0.3333, 0.3536], ["Si", 0.8333, 0.6667, 0.3536], ["Si", 0.8333, 0.1667, 0.3536], ["C", 0.1667, 0.6667, 0.3407], ["C", 0.3333, 0.0, 0.3407], ["C", 0.1667, 0.1667, 0.3407], ["C", 0.3333, 0.5, 0.3407], ["C", 0.5, 0.8333, 0.3407], ["C", 0.5, 0.3333, 0.3407], ["C", 0.6667, 0.6667, 0.3407], ["C", 0.8333, 0.0, 0.3407], ["C", 0.6667, 0.1667, 0.3407], ["C", 0.8333, 0.5, 0.3407], ["C", 0.0, 0.8333, 0.3407], ["C", 0.0, 0.3333, 0.3407], ["H", 0.1667, 0.6667, 0.3189], ["H", 0.3333, 0.0, 0.3189], ["H", 0.1667, 0.1667, 0.3189], ["H", 0.3333, 0.5, 0.3189], ["H", 0.5, 0.8333, 0.3189], ["H", 0.5, 0.3333, 0.3189], ["H", 0.6667, 0.6667, 0.3189], ["H", 0.8333, 0.0, 0.3189], ["H", 0.6667, 0.1667, 0.3189], ["H", 0.8333, 0.5, 0.3189], ["H", 0.0, 0.8333, 0.3189], ["H", 0.0, 0.3333, 0.3189], ["Si", 0.0019, 0.5023, 0.9984], ["Si", 0.1686, 0.8365, 0.9968], ["Si", 0.001, 0.0047, 0.9982], ["Si", 0.1682, 0.3326, 0.9986], ["Si", 0.3344, 0.6686, 0.9982], ["Si", 0.3383, 0.1706, 0.9986], ["Si", 0.5008, 0.5046, 0.0002], ["Si", 0.6648, 0.8357, 0.9997], ["Si", 0.5053, 0.006, 0.9991], ["Si", 0.6742, 0.339, 0.0003], ["Si", 0.833, 0.6707, 0.9985], ["Si", 0.8332, 0.1678, 0.0111], ["C", 0.1668, 0.6685, 0.0117], ["C", 0.3349, 0.0017, 0.0118], ["C", 0.1694, 0.167, 0.0121], ["C", 0.3314, 0.4999, 0.0127], ["C", 0.4996, 0.8361, 0.0125], ["C", 0.5037, 0.3365, 0.0123], ["C", 0.6676, 0.6702, 0.0132], ["C", 0.8329, 1.0, 0.0135], ["C", 0.6676, 0.1705, 0.0146], ["C", 0.8369, 0.5057, 0.0124], ["C", 0.0007, 0.8361, 0.0112], ["C", 0.0021, 0.3351, 0.0134], ["Si", 0.1669, 0.6678, 0.0503], ["Si", 0.3329, 0.9996, 0.0504], ["Si", 0.1681, 0.1667, 0.0506], ["Si", 0.3332, 0.5, 0.0508], ["Si", 0.4992, 0.8332, 0.0508], ["Si", 0.5006, 0.3342, 0.0508], ["Si", 0.6668, 0.6671, 0.0511], ["Si", 0.8333, 0.9983, 0.0523], ["Si", 0.6654, 0.1671, 0.0528], ["Si", 0.8345, 0.5022, 0.0508], ["Si", 0.001, 0.8339, 0.0502], ["Si", 0.0021, 0.3353, 0.0522], ["C", 0.1667, 0.5, 0.0641], ["C", 0.3333, 0.8333, 0.0641], ["C", 0.1667, 1.0, 0.0641], ["C", 0.3333, 0.3333, 0.0641], ["C", 0.5, 0.6667, 0.0641], ["C", 0.5, 0.1667, 0.0641], ["C", 0.6667, 0.5, 0.0641], ["C", 0.8333, 0.8333, 0.0641], ["C", 0.6667, 1.0, 0.0641], ["C", 0.8333, 0.3333, 0.0641], ["C", 0.0, 0.6667, 0.0641], ["C", 0.0, 0.1667, 0.0641], ["Si", 0.1667, 0.5, 0.1027], ["Si", 0.3333, 0.8333, 0.1027], ["Si", 0.1667, 1.0, 0.1027], ["Si", 0.3333, 0.3333, 0.1027], ["Si", 0.5, 0.6667, 0.1027], ["Si", 0.5, 0.1667, 0.1027], ["Si", 0.6667, 0.5, 0.1027], ["Si", 0.8333, 0.8333, 0.1027], ["Si", 0.6667, 1.0, 0.1027], ["Si", 0.8333, 0.3333, 0.1027], ["Si", 0.0, 0.6667, 0.1027], ["Si", 0.0, 0.1667, 0.1027], ["C", 0.1667, 0.6667, 0.1156], ["C", 0.3333, 0.0, 0.1156], ["C", 0.1667, 0.1667, 0.1156], ["C", 0.3333, 0.5, 0.1156], ["C", 0.5, 0.8333, 0.1156], ["C", 0.5, 0.3333, 0.1156], ["C", 0.6667, 0.6667, 0.1156], ["C", 0.8333, 0.0, 0.1156], ["C", 0.6667, 0.1667, 0.1156], ["C", 0.8333, 0.5, 0.1156], ["C", 0.0, 0.8333, 0.1156], ["C", 0.0, 0.3333, 0.1156], ["Si", 0.1667, 0.6667, 0.1541], ["Si", 0.3333, 0.0, 0.1541], ["Si", 0.1667, 0.1667, 0.1541], ["Si", 0.3333, 0.5, 0.1541], ["Si", 0.5, 0.8333, 0.1541], ["Si", 0.5, 0.3333, 0.1541], ["Si", 0.6667, 0.6667, 0.1541], ["Si", 0.8333, 0.0, 0.1541], ["Si", 0.6667, 0.1667, 0.1541], ["Si", 0.8333, 0.5, 0.1541], ["Si", 0.0, 0.8333, 0.1541], ["Si", 0.0, 0.3333, 0.1541], ["C", 1.0, 0.5, 0.1668], ["C", 0.1667, 0.8333, 0.1668], ["C", 0.0, 0.0, 0.1668], ["C", 0.1667, 0.3333, 0.1668], ["C", 0.3333, 0.6667, 0.1668], ["C", 0.3333, 0.1667, 0.1668], ["C", 0.5, 0.5, 0.1668], ["C", 0.6667, 0.8333, 0.1668], ["C", 0.5, 1.0, 0.1668], ["C", 0.6667, 0.3333, 0.1668], ["C", 0.8333, 0.6667, 0.1668], ["C", 0.8333, 0.1667, 0.1668], ["Si", 1.0, 0.5, 0.2054], ["Si", 0.1667, 0.8333, 0.2054], ["Si", 0.0, 0.0, 0.2054], ["Si", 0.1667, 0.3333, 0.2054], ["Si", 0.3333, 0.6667, 0.2054], ["Si", 0.3333, 0.1667, 0.2054], ["Si", 0.5, 0.5, 0.2054], ["Si", 0.6667, 0.8333, 0.2054], ["Si", 0.5, 1.0, 0.2054], ["Si", 0.6667, 0.3333, 0.2054], ["Si", 0.8333, 0.6667, 0.2054], ["Si", 0.8333, 0.1667, 0.2054], ["C", 0.1667, 0.6667, 0.2183], ["C", 0.3333, 0.0, 0.2183], ["C", 0.1667, 0.1667, 0.2183], ["C", 0.3333, 0.5, 0.2183], ["C", 0.5, 0.8333, 0.2183], ["C", 0.5, 0.3333, 0.2183], ["C", 0.6667, 0.6667, 0.2183], ["C", 0.8333, 0.0, 0.2183], ["C", 0.6667, 0.1667, 0.2183], ["C", 0.8333, 0.5, 0.2183], ["C", 0.0, 0.8333, 0.2183], ["C", 0.0, 0.3333, 0.2183], ["H", 0.1667, 0.6667, 0.2401], ["H", 0.3333, 0.0, 0.2401], ["H", 0.1667, 0.1667, 0.2401], ["H", 0.3333, 0.5, 0.2401], ["H", 0.5, 0.8333, 0.2401], ["H", 0.5, 0.3333, 0.2401], ["H", 0.6667, 0.6667, 0.2401], ["H", 0.8333, 0.0, 0.2401], ["H", 0.6667, 0.1667, 0.2401], ["H", 0.8333, 0.5, 0.2401], ["H", 0.0, 0.8333, 0.2401], ["H", 0.0, 0.3333, 0.2401], ["O", 0.587, 0.8319, 0.8011], ["Ga", 0.9218, 0.9564, 0.6723], ["O", 0.2101, 0.5251, 0.6923], ["O", 0.0755, 0.7446, 0.8073], ["Ga", 0.6417, 0.2933, 0.6635], ["O", 0.1928, 0.1486, 0.8353], ["O", 0.6888, 0.3282, 0.9676], ["O", 0.8145, 0.3285, 0.6428], ["O", 0.6001, 0.4365, 0.6563], ["O", 0.8787, 0.2965, 0.9032], ["O", 0.5918, 0.4227, 0.9256], ["Ba", 0.0247, 0.7623, 0.7506], ["O", 0.6625, 0.1486, 0.7438], ["O", 0.8829, 0.7311, 0.8909], ["Ga", 0.1633, 0.2079, 0.87], ["Ba", 0.1704, 0.3776, 0.8141], ["O", 0.8271, 0.6758, 0.5927], ["O", 0.2544, 0.332, 0.7277], ["O", 0.4747, 0.474, 0.5908], ["Ba", 0.5347, 0.6062, 0.6307], ["O", 0.2482, 0.8867, 0.7182], ["O", 0.8175, 0.6683, 0.9649], ["O", 0.9245, 0.4702, 0.7389], ["Ba", 0.1251, 0.0065, 0.9285], ["O", 0.4856, 0.6629, 0.7283], ["O", 0.3242, 0.1512, 0.5936], ["Ba", 0.6837, 0.0069, 0.6346], ["Ba", 0.7402, 0.0039, 0.8845], ["Ga", 0.33, 0.168, 0.8084], ["O", 0.7804, 0.5708, 0.8213], ["Ga", 0.293, 0.5237, 0.7253], ["O", 0.1403, 0.3755, 0.8666], ["Ba", 0.9613, 0.856, 0.844], ["Ga", 0.5298, 0.713, 0.8311], ["O", 0.9512, 0.124, 0.6546], ["Ba", 0.8813, 0.2085, 0.9498], ["Ga", 0.69, 0.6556, 0.8867], ["O", 0.049, 0.0137, 0.7507], ["Ga", 0.731, 0.3382, 0.7324], ["Ba", 0.5173, 0.5338, 0.7709], ["O", 0.3382, 0.669, 0.9657], ["Ga", 0.938, 0.3326, 0.8681], ["O", 0.9924, 0.4771, 0.9663], ["Ba", 0.3119, 0.4792, 0.9287], ["Ga", 0.5968, 0.4571, 0.8343], ["O", 0.3511, 0.181, 0.9651], ["Ga", 0.2056, 0.5899, 0.8666], ["O", 0.5172, 0.0019, 0.5932], ["O", 0.2233, 0.6447, 0.9008], ["O", 0.6798, 0.8338, 0.5929], ["Ba", 0.3271, 0.9589, 0.6274], ["O", 0.1605, 0.3537, 0.5927], ["O", 0.0025, 0.0068, 0.5926], ["O", 0.4429, 0.7609, 0.6566], ["Ga", 0.6586, 0.6753, 0.9501], ["Ba", 0.9527, 0.2961, 0.6896], ["Ba", 0.326, 0.7954, 0.7915], ["O", 0.9974, 0.0596, 0.8836], ["O", 0.5325, 0.0982, 0.665], ["Ba", 0.6667, 0.5926, 0.6996], ["O", 0.5988, 0.4633, 0.8719], ["O", 0.9841, 0.0161, 0.966], ["O", 0.1492, 0.3218, 0.9662], ["Ga", 0.5265, 0.2512, 0.9463], ["O", 0.8151, 0.8138, 0.6433], ["O", 0.8358, 0.1718, 0.5919], ["Ba", 0.3789, 0.8603, 0.9323], ["O", 0.2162, 0.5459, 0.7596], ["Ga", 0.2494, 0.6282, 0.6599], ["O", 0.1599, 0.7395, 0.6626], ["Ba", 0.6811, 0.1784, 0.8027], ["O", 0.4743, 0.5223, 0.8224], ["O", 0.4802, 0.1442, 0.913], ["O", 0.6075, 0.6995, 0.9156], ["Ga", 0.1232, 0.8441, 0.6891], ["Ba", 0.3803, 0.1461, 0.7379], ["Ga", 0.8221, 0.3221, 0.6063], ["O", 0.787, 0.9377, 0.6985], ["O", 0.6719, 0.8389, 0.9667], ["Ba", 0.7838, 0.9752, 0.749], ["O", 0.9324, 0.7424, 0.6993], ["Ba", 0.4931, 0.8961, 0.7013], ["O", 0.1392, 0.8068, 0.5932], ["Ga", 0.4941, 0.3106, 0.8962], ["O", 0.5169, 0.2721, 0.8223], ["O", 0.1692, 0.8407, 0.9638], ["Ga", 0.8504, 0.8475, 0.6068], ["Ga", 0.1764, 0.5172, 0.6114], ["O", 0.3027, 0.2605, 0.8958], ["O", 0.6696, 0.7657, 0.8579], ["O", 0.0119, 0.5237, 0.8534], ["Ga", 0.0171, 0.4241, 0.7635], ["O", 0.112, 0.9851, 0.6684], ["O", 0.7473, 0.3609, 0.6952], ["Ga", 0.9503, 0.5648, 0.8194], ["O", 0.6769, 0.3412, 0.592], ["O", 0.6179, 0.415, 0.7428], ["Ba", 0.9068, 0.5526, 0.9243], ["O", 0.5336, 0.0371, 0.9671], ["Ga", 0.1393, 0.2079, 0.755], ["Ba", 0.1902, 0.2043, 0.6303], ["O", 0.504, 0.5181, 0.9674], ["O", 0.947, 0.4206, 0.7983], ["O", 0.3572, 0.0415, 0.7877], ["O", 0.989, 0.2383, 0.7649], ["O", 0.8219, 0.1851, 0.8458], ["O", 0.3298, 0.6633, 0.5925], ["Ba", 0.9125, 0.6185, 0.6395], ["O", 0.3379, 0.6758, 0.8392], ["O", 0.9963, 0.4904, 0.5933], ["O", 0.2885, 0.2716, 0.7817]]}, "definitions": "The barrier for holes is the channel's valence edge less the insulator's, and that for electrons is the insulator's conduction edge less the channel's. By our own rule, the glass's valence edge passes over one filled level for every 20 anions, which in oxides usually puts it 0.2 to 0.7 eV under the highest, and with nitrogen can put it further. Its conduction edge passes over up to as many empty levels that are spread over fewer than ten atoms.", "run_times": ["r²SCAN and HSE06 on the channel's crystal (8 atoms): 8 s on 16 vCPUs (Intel Xeon).", "melt, quench and vibrations of the glass with PET-MAD, 6 runs (108 atoms): 1,733 to 1,853 s each on 4 vCPUs (AMD EPYC).", "r²SCAN relaxation of the glass in the DFT code, 6 runs (108 atoms): 305 to 753 s each on 16 vCPUs (AMD EPYC, Intel Xeon).", "levels of the glass in the DFT code, once with HSE06 and twice with dielectric-dependent PBE0, 6 runs (108 atoms): 420 to 962 s each on 16 vCPUs (AMD EPYC, Intel Xeon).", "melt and quench of the insulator on the channel with PET-MAD, 10 runs (279 atoms): 776 to 3,261 s each on 16 vCPUs (AMD EPYC, Intel Xeon).", "r²SCAN relaxation of the stack in the DFT code, 10 runs (375 atoms): 189 to 953 s each on 16 vCPUs (AMD EPYC, Intel Xeon)."]}